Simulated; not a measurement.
{"title": "Solution and diffusion of B in amorphous W₂N", "host": "amorphous W₂N", "guest": "B", "method": "Plane-wave PAW DFT in VASP 6.6.1, as means over periodic cells of 100 to 120 atoms that learned potentials quenched. The learned potential PET-MAD-S 1.6 mapped the guest's sites and hops. r²SCAN chose among them, and relaxed the lowest site and the highest saddle. PBEsol and RPBE are single points on those structures, scaled to their own volumes of the host, and may themselves prefer others. The searches, relaxations and vibrations used 400 eV, the k-point (¼, ¼, ¼), Gaussian smearing of 0.15 eV and, for most elements, cheaper PAW files. The final single points used 500 eV, a shifted 2×2×2 mesh and smearing of 0.1 eV, extrapolated to none, with the files B_GW, N_GW_new, W_sv. Atoms were moved without spin. r²SCAN's final run was repeated from starting moments for the glass alone, and for another structure if that or a rough test of its own gained over 0.01 eV. The lower counts, and the other methods have no spin. r²SCAN favours moments, so a few μB in a cell needn't mean that the real glass is magnetic. The potential's own forces on the glass alone were subtracted from it, and we added weak springs against the glass's rearrangements, which it puts too low. Sites and tops were ranked by DFT's single points, less the potential's estimate of their further relaxation, and it also chose the steps of DFT's relaxations. The highest saddle was converged on DFT's forces, has a negative curvature along its mode, and was relaxed to both sides. The energies of the other sites and tops are r²SCAN's single points at structures that the potential relaxed, and so are too high, and can lie over the converged saddle. The chain's neighbours and jumps are all the potential's, and its sample of places is spread evenly over the potential's ranking.", "lab_check": "This sort of case hasn't been checked against measurements. For H in metallic glasses, the same calculation mostly gave barriers that were too high, by 30 to 80%, and too low a D.", "known_errors": "Six cells with H, O or F were repeated in r²SCAN in four ways: on a 3×3×3 mesh, at 600 eV with more exact PAW files, relaxed on the final settings, and in a second program (our DFT code). The activation energy of diffusion moved by at most 0.08 eV or 6%, and the solution energy by at most 0.03 eV or 14% for H, and 0.11 eV or 3% for O and F. The search can err by more. A harder map, from another seed, changed neither energy in three cells with H. In six with O or F it left the solution energy alone, and changed the activation energy by −7 to +3%, or once by −13% through a fall of the glass's own. In three with Cl it moved the solution energy by −0.9 to +0.2 eV (up to 70%), and the activation energy by −8 to +39%. Relaxing four more sites in DFT gave a lower total energy in 2 of 12 cells with O or F, by 8 and 24% of the activation energy, perhaps through falls of the glass's own. No other guest had these tests. They came before a further search, with the guest in each host atom's place, which a cell names if it had it. Between the cells of one glass, the activation energy of diffusion has a standard deviation of about 15%. The solution energy's is 0.06 eV for H in alloys and 0.2 eV in nitrides and carbides (of a typical 0.4 eV), 0.2 to 0.3 eV for N, O and F (about 10%), 0.3 to 0.4 eV for B, C and Cl (35 to 50%), and 0.2, 0.45 and 0.7 eV for He, S and Ar (about 20%). Br's is 0.7 eV, as large as its typical value. A smaller difference between two hosts may be chance.", "the_host": {"cells": "3 periodic cells with no surface, chosen from four or five for a low energy and no strong Bragg peak, though so small a cell can be partly ordered or demixed. Learned potentials quenched them from the melt (PET-MAD-S 1.6 at about 300 K/ps), with springs to keep hot anions from pairing. The learned PET-MAD-S 1.6 annealed each briefly and kept whichever of 520 or more local disturbances, swaps of unlike atoms among them, lowered it, and r²SCAN relaxed it to about zero stress, in our DFT code, which also gave its density and modulus. Such a glass can still settle further, and a deposited film can be more porous, less pure or crystalline.", "atoms_in_a_cell": {"N": 36, "W": 72}, "density_g_cm3": 16.05, "rough_bulk_modulus_GPa": 280.0}, "definitions": "The guest is one added, neutral atom in a cell of fixed size. No atom is taken out, so a slow reaction with the film could end lower. Its solution energy is that of the lowest site found, over the glass and one atom's share of α-rhombohedral B, in the same method. The activation energy of permeation is that of the highest saddle on the lowest chain of hops found that repeats without end, in whichever direction is easiest, from the same zero, and can be negative. That of diffusion is the difference of the two. Both are for a dilute guest that has found the lowest site, with no pores, surfaces or other guests, and none of the three includes vibrations. A chain restores the glass once in each period, so any easier way that leaves it changed, as by trading places with its atoms, is missed. Sites at which the potential shows that the glass has had a fall of its own aren't used. Where DFT still finds that the glass's moves at the site or the saddle lower it without the guest, that energy counts from the lower glass. The guest's own damage can hide such a fall, and none is taken out of the total energies of the chain and the other places. Vibrations are the guest's own, harmonic, with the host held, and at the saddle the two highest count. All three can be real there, since the unstable mode also moves the host. A zero-point term is to be added to its energy. D can be off by several orders of magnitude, and by most when cold. It's the chain's mean squared jump times the quantum harmonic rate from the lowest site over the highest saddle, with no tunnelling, no other sites filled and no other saddles. Its mean over the cells is geometric. A partial volume comes from the rise in pressure and the host's rough bulk modulus, and so does the estimated change at a relaxed volume, which isn't included in any value. Neighbours are at most 15% farther than the nearest atom, or 28% once each distance is divided by the sum of the two covalent radii. atoms_near gives the x, y and z from the guest, in Å, of the atoms within 3.4 Å. Charges are Bader's.", "means_over_the_cells": {"solution_energy_eV": {"r²SCAN": -1.53, "PBEsol": -1.51, "RPBE": -1.44}, "activation_energy_of_permeation_eV": {"r²SCAN": 1.58, "PBEsol": 1.53, "RPBE": 1.46}, "activation_energy_of_diffusion_eV": {"r²SCAN": 3.11, "PBEsol": 3.04, "RPBE": 2.9}, "zero-point_terms_eV": {"r²SCAN": {"activation_energy_of_diffusion": -0.02}}, "log10_of_D_in_m²_per_s": {"25 °C": {"r²SCAN": -59.0, "PBEsol": -57.9, "RPBE": -55.6, "spread": 3.4}, "100 °C": {"r²SCAN": -48.5, "PBEsol": -47.6, "RPBE": -45.7, "spread": 2.8}, "400 °C": {"r²SCAN": -29.8, "PBEsol": -29.3, "RPBE": -28.3, "spread": 1.5}}}, "methods_agree_on_the_sign_of": {"solution_energy": true, "activation_energy_of_permeation": true}, "methods'_spread_as_a_%_of_the_activation_energy_of_diffusion": 7, "by_cell": {"cell 1": {"search": "On the potential, 220 starts, 100 shakes of the lower sites and 743 rough paths gave sites at 135 places over 1 Å apart, and 63 saddles. No saddles were found to join 8 of the paths that were refined, which count by their highest points. Of its 227 minima, 9 weren't used, as the glass there had made a move that, on the potential, also lowers it without the guest. In its further search for the lowest site, 1077 starts had the guest in a host atom's place, and that atom in a hole beside it.", "solution_energy_eV": {"r²SCAN": -1.4, "PBEsol": -1.32, "RPBE": -1.31}, "activation_energy_of_permeation_eV": {"PBEsol": 2.04, "RPBE": 1.86}, "activation_energy_of_diffusion_eV": {"r²SCAN": 3.43, "PBEsol": 3.36, "RPBE": 3.17}, "r²SCAN": {"lowest_site": {"neighbours_Å": "W 2.14, W 2.19, W 2.20, W 2.29, W 2.29, W 2.37, W 2.49", "charge_e": -1.18, "cell's_moment_μB": {"with_the_guest": 0.0, "glass_alone": 0.0}, "wavenumbers_per_cm": "445, 653, 761", "partial_volume_Å³": 6.4, "estimated_change_at_a_relaxed_volume_eV": -0.08, "host's_largest_move_Å": "N 3.07", "without_the_guest": "the glass relaxes to another state, at -0.60 eV on the searches' settings", "atoms_near": "W 1.73 -0.30 1.21; W -1.78 -0.02 -1.28; W 0.09 2.05 -0.80; W -1.33 -0.95 1.59; W 1.68 -0.28 -1.53; W -0.07 -2.33 -0.42; W -0.12 1.66 1.85; N -2.91 -0.50 0.23; N 1.62 1.77 -2.10; N 3.20 0.51 -0.01; N 0.57 -0.91 -3.14; N 1.52 1.09 2.80"}, "highest_saddle": {"neighbours_Å": "W 1.99, W 2.09, W 2.16, W 2.21", "charge_e": -0.79, "cell's_moment_μB": {"with_the_guest": 0.0, "glass_alone": 0.0}, "wavenumbers_per_cm": "76, 678, 886", "partial_volume_Å³": 11.4, "estimated_change_at_a_relaxed_volume_eV": -0.19, "host's_largest_move_Å": "W 0.46", "without_the_guest": "the glass relaxes back"}, "total_energies_over_the_lowest_site's_on_the_searches'_settings_eV": {"an_even_sample_of_the_places": [["1 N, 6 W", 2.2], ["1 N, 3 W", 2.52], ["1 N, 4 W", 2.91], ["3 N, 5 W", 2.84], ["1 N, 6 W", 3.31], ["2 N, 6 W", 3.78], ["6 W", 3.93], ["2 N, 4 W", 4.3], ["1 N, 6 W", 4.49], ["1 N, 5 W", 4.93]], "one_period_of_the_chain": [{"from": "1 N, 6 W", "site_eV": 3.05, "jump_Å": 2.7, "through": "5 W", "converged_saddle_eV": 4.02}, {"from": "1 N, 5 W", "site_eV": 3.41, "jump_Å": 0.5, "through": "1 N, 5 W", "top_eV": 3.7}, {"from": "2 N, 5 W", "site_eV": 3.57, "jump_Å": 0.9, "through": "1 N, 3 W", "top_eV": 3.34}, {"from": "1 N, 3 W", "site_eV": 3.22, "jump_Å": 2.0, "through": "1 N, 4 W", "rough_path's_top_eV": 3.84}, {"from": "2 N, 4 W", "site_eV": 3.75, "jump_Å": 1.1, "through": "1 N, 7 W", "top_eV": 3.84}, {"from": "1 N, 4 W", "site_eV": 2.91, "jump_Å": 1.2, "through": "1 N, 3 W", "top_eV": 3.15}, {"from": "2 N, 3 W", "site_eV": 2.94, "jump_Å": 1.3, "through": "2 N, 4 W", "top_eV": 3.62}, {"from": "2 N, 5 W", "site_eV": 3.3, "jump_Å": 2.0, "through": "1 N, 4 W", "top_eV": 3.92}, {"from": "1 N, 6 W", "site_eV": 2.0, "jump_Å": 0.7, "through": "1 N, 8 W", "top_eV": 2.45}, {"from": "1 N, 7 W", "site_eV": 2.35, "jump_Å": 0.7, "through": "1 N, 6 W", "top_eV": 2.44}, {"from": "1 N, 6 W", "site_eV": 2.4, "jump_Å": 0.8, "through": "1 N, 5 W", "top_eV": 2.84}, {"from": "1 N, 5 W", "site_eV": 2.8, "jump_Å": 0.3, "through": "5 W", "top_eV": 3.43}, {"from": "5 W", "site_eV": 3.51, "jump_Å": 0.5, "through": "1 N, 5 W", "top_eV": 3.98}, {"from": "1 N, 5 W", "site_eV": 3.8, "jump_Å": 1.0, "through": "1 N, 4 W", "top_eV": 3.9}, {"from": "2 N, 3 W", "site_eV": 3.43, "jump_Å": 1.7, "through": "2 N, 2 W", "top_eV": 3.78}, {"from": "3 N, 5 W", "site_eV": 2.84, "jump_Å": 1.8, "through": "2 N, 3 W", "top_eV": 3.81}, {"from": "2 N, 6 W", "site_eV": 3.13, "jump_Å": 2.1, "through": "1 N, 6 W", "rough_path's_top_eV": 3.3}, {"from": "6 W", "site_eV": 1.55, "jump_Å": 2.7, "through": "5 W", "top_eV": 3.4}, {"from": "6 W", "site_eV": 1.59, "jump_Å": 2.7, "through": "5 W", "top_eV": 3.77}, {"from": "1 N, 5 W", "site_eV": 2.42, "jump_Å": 0.8, "saddle": "none on the potential"}, {"from": "1 N, 6 W", "site_eV": 3.53, "jump_Å": 0.7, "through": "1 N, 5 W", "top_eV": 3.59}, {"from": "1 N, 5 W", "site_eV": 3.02, "jump_Å": 0.5, "through": "1 N, 5 W", "top_eV": 3.07}, {"from": "1 N, 7 W", "site_eV": 2.94, "jump_Å": 1.1, "through": "2 N, 7 W", "top_eV": 3.47}]}}}, "cell 2": {"search": "On the potential, 220 starts, 100 shakes of the lower sites and 822 rough paths gave sites at 147 places over 1 Å apart, and 49 saddles. No saddles were found to join 10 of the paths that were refined, which count by their highest points. In its further search for the lowest site, 1119 starts had the guest in a host atom's place, and that atom in a hole beside it.", "solution_energy_eV": {"r²SCAN": -1.08, "PBEsol": -1.13, "RPBE": -1.01}, "activation_energy_of_permeation_eV": {"r²SCAN": 1.33, "PBEsol": 1.27, "RPBE": 1.29}, "activation_energy_of_diffusion_eV": {"r²SCAN": 2.41, "PBEsol": 2.41, "RPBE": 2.3}, "r²SCAN": {"lowest_site": {"neighbours_Å": "W 2.14, W 2.21, W 2.32, W 2.34, W 2.37, W 2.59, W 2.60", "charge_e": -0.97, "cell's_moment_μB": {"with_the_guest": 0.0, "glass_alone": 0.0}, "wavenumbers_per_cm": "368, 468, 709", "partial_volume_Å³": 4.1, "estimated_change_at_a_relaxed_volume_eV": -0.05, "host's_largest_move_Å": "W 0.32", "without_the_guest": "the glass relaxes back", "atoms_near": "W 0.97 -1.01 1.62; W -1.83 0.15 -1.23; W -1.05 1.29 1.62; W 0.36 -2.17 -0.81; W 0.84 0.62 -2.13; W -2.00 -1.14 1.20; W 1.82 1.64 0.86; N 0.92 2.42 -0.86; W 2.92 -0.45 -0.74; W -1.20 2.66 -1.01; N 2.84 -0.15 1.30"}, "highest_saddle": {"charge_e": -0.73, "cell's_moment_μB": {"with_the_guest": 0.0, "glass_alone": 0.0}, "wavenumbers_per_cm": "216, 345, 865", "partial_volume_Å³": 6.5, "estimated_change_at_a_relaxed_volume_eV": -0.1, "host's_largest_move_Å": "W 0.49", "without_the_guest": "the glass relaxes to another state, at -0.05 eV on the searches' settings", "atoms_near": "W -1.84 -0.70 0.52; W 2.05 0.02 -0.48; N 0.64 0.32 -2.20; W -0.04 1.57 1.83; W 0.40 -2.50 0.16; W 0.81 -0.81 2.35; N 2.04 0.79 1.47; W -1.51 0.63 -2.07; W 0.46 2.46 -0.92; N -2.00 1.12 1.93; N -2.95 0.75 -0.58; N 2.42 -1.95 0.04; W -2.17 2.46 0.28"}, "total_energies_over_the_lowest_site's_on_the_searches'_settings_eV": {"an_even_sample_of_the_places": [["7 W", 1.11], ["1 N, 6 W", 1.21], ["2 N, 5 W", 2.5], ["6 W", 2.24], ["2 N, 4 W", 2.52], ["1 N, 5 W", 2.49], ["2 N, 5 W", 3.18], ["6 W", 3.23], ["3 N, 5 W", 3.1], ["2 N, 3 W", 3.93]], "one_period_of_the_chain": [{"from": "1 N, 6 W", "site_eV": 2.13, "jump_Å": 2.4, "through": "4 W", "converged_saddle_eV": 2.34}, {"from": "7 W", "site_eV": 2.55, "jump_Å": 0.2, "saddle": "none on the potential"}, {"from": "6 W", "site_eV": 2.62, "jump_Å": 2.1, "through": "6 W", "top_eV": 2.51}, {"from": "7 W", "site_eV": 1.68, "jump_Å": 1.2, "through": "1 N, 6 W", "top_eV": 1.88}, {"from": "1 N, 6 W", "site_eV": 1.6, "jump_Å": 1.8, "through": "1 N, 4 W", "top_eV": 1.79}, {"from": "1 N, 5 W", "site_eV": 1.09, "jump_Å": 0.5, "saddle": "none on the potential"}, {"from": "5 W", "site_eV": 0.9, "jump_Å": 0.0, "through": "5 W", "top_eV": 0.86}, {"from": "5 W", "site_eV": 0.81, "jump_Å": 2.9, "through": "1 N, 5 W", "top_eV": 2.07}, {"from": "6 W", "site_eV": 1.03, "jump_Å": 1.8, "through": "5 W", "top_eV": 1.78}, {"from": "6 W", "site_eV": 1.21, "jump_Å": 0.0, "saddle": "none on the potential"}, {"from": "6 W", "site_eV": 1.09, "jump_Å": 0.1, "through": "6 W", "top_eV": 1.49}, {"from": "6 W", "site_eV": 1.08, "jump_Å": 2.5, "through": "4 W", "rough_path's_top_eV": 2.58}, {"from": "1 N, 6 W", "site_eV": 1.12, "jump_Å": 1.7, "through": "1 N, 4 W", "rough_path's_top_eV": 2.09}, {"from": "1 N, 6 W", "site_eV": 1.08, "jump_Å": 1.9, "through": "1 N, 4 W", "top_eV": 2.45}]}}}, "cell 3": {"search": "On the potential, 220 starts, 100 shakes of the lower sites and 650 rough paths gave sites at 133 places over 1 Å apart, and 81 saddles. No saddles were found to join 24 of the paths that were refined, which count by their highest points. In its further search for the lowest site, 1129 starts had the guest in a host atom's place, and that atom in a hole beside it.", "solution_energy_eV": {"r²SCAN": -2.11, "PBEsol": -2.09, "RPBE": -2.01}, "activation_energy_of_permeation_eV": {"r²SCAN": 1.38, "PBEsol": 1.27, "RPBE": 1.23}, "activation_energy_of_diffusion_eV": {"r²SCAN": 3.48, "PBEsol": 3.35, "RPBE": 3.24}, "r²SCAN": {"lowest_site": {"neighbours_Å": "W 2.23, W 2.23, W 2.24, W 2.25, W 2.29, W 2.36, W 2.53", "charge_e": -1.17, "cell's_moment_μB": {"with_the_guest": 0.0, "glass_alone": 0.0}, "wavenumbers_per_cm": "501, 626, 657", "partial_volume_Å³": 5.5, "estimated_change_at_a_relaxed_volume_eV": -0.07, "host's_largest_move_Å": "W 0.30", "without_the_guest": "the glass relaxes back", "atoms_near": "W -1.44 -0.65 1.56; W -0.53 -1.31 -1.73; W 1.91 0.40 -1.10; W -0.06 2.25 0.10; W 1.33 0.31 1.83; W 1.23 -1.99 0.27; W -2.22 0.68 -1.00; N 2.63 -1.26 1.67; N -0.03 -3.14 -1.20"}, "highest_saddle": {"neighbours_Å": "W 2.05, W 2.12, W 2.14, W 2.17, W 2.21", "charge_e": -0.94, "cell's_moment_μB": {"with_the_guest": 0.0, "glass_alone": 0.0}, "wavenumbers_per_cm": "398, 648, 773", "partial_volume_Å³": 8.1, "estimated_change_at_a_relaxed_volume_eV": -0.12, "host's_largest_move_Å": "W 0.41", "without_the_guest": "the glass relaxes back", "atoms_near": "W 1.95 0.32 -0.54; W -0.81 -1.49 1.28; W -0.54 1.80 1.01; W -1.89 0.48 -0.94; W 0.22 -1.64 -1.47; W 1.68 0.30 2.30; N -1.54 -0.90 -2.35; W 0.08 2.74 -1.73; W 1.38 -2.87 0.75; W -0.06 0.35 -3.26"}, "total_energies_over_the_lowest_site's_on_the_searches'_settings_eV": {"an_even_sample_of_the_places": [["1 N, 7 W", 1.98], ["2 N, 5 W", 2.62], ["6 W", 2.27], ["2 N, 4 W", 3.06], ["6 W", 3.28], ["6 W", 3.5], ["7 W", 4.03], ["1 N, 4 W", 4.26], ["1 N, 5 W", 4.12], ["4 W", 4.97]], "one_period_of_the_chain": [{"from": "7 W", "site_eV": 2.53, "jump_Å": 2.6, "through": "5 W", "converged_saddle_eV": 3.57}, {"from": "7 W", "site_eV": 0.91, "jump_Å": 0.1, "through": "7 W", "top_eV": 0.96}, {"from": "7 W", "site_eV": 0.97, "jump_Å": 2.0, "through": "8 W", "top_eV": 1.51}, {"from": "6 W", "site_eV": 0.29, "jump_Å": 2.4, "through": "4 W", "top_eV": 2.58}, {"from": "7 W", "site_eV": 0.72, "jump_Å": 1.9, "through": "4 W", "top_eV": 3.34}, {"from": "5 W", "site_eV": 3.01, "jump_Å": 2.0, "through": "4 W", "rough_path's_top_eV": 3.24}, {"from": "1 N, 8 W", "site_eV": 2.45, "jump_Å": 0.3, "through": "1 N, 8 W", "rough_path's_top_eV": 2.43}, {"from": "8 W", "site_eV": 1.12, "jump_Å": 0.0, "through": "8 W", "top_eV": 1.31}, {"from": "8 W", "site_eV": 1.3, "jump_Å": 0.0, "through": "8 W", "top_eV": 1.31}, {"from": "8 W", "site_eV": 1.17, "jump_Å": 0.1, "through": "8 W", "rough_path's_top_eV": 1.44}, {"from": "8 W", "site_eV": 1.27, "jump_Å": 3.2, "through": "1 N, 5 W", "top_eV": 3.55}, {"from": "1 N, 6 W", "site_eV": 2.73, "jump_Å": 0.6, "through": "1 N, 6 W", "top_eV": 2.71}, {"from": "1 N, 6 W", "site_eV": 2.5, "jump_Å": 0.1, "through": "1 N, 6 W", "top_eV": 2.55}, {"from": "6 W", "site_eV": 2.58, "jump_Å": 0.9, "through": "1 N, 6 W", "top_eV": 2.9}, {"from": "1 N, 6 W", "site_eV": 2.87, "jump_Å": 2.2, "through": "1 N, 5 W", "rough_path's_top_eV": 3.41}, {"from": "1 N, 6 W", "site_eV": 2.9, "jump_Å": 0.8, "through": "1 N, 7 W", "top_eV": 3.06}, {"from": "6 W", "site_eV": 2.97, "jump_Å": 0.1, "through": "6 W", "top_eV": 3.33}, {"from": "6 W", "site_eV": 3.24, "jump_Å": 2.3, "through": "5 W", "top_eV": 3.99}, {"from": "1 N, 6 W", "site_eV": 2.62, "jump_Å": 1.1, "through": "6 W", "top_eV": 3.29}, {"from": "6 W", "site_eV": 3.24, "jump_Å": 0.3, "through": "5 W", "top_eV": 3.41}, {"from": "5 W", "site_eV": 3.04, "jump_Å": 1.5, "saddle": "none on the potential"}]}}}}, "doubts": ["Some of these results are doubtful; see the notes after them."], "notes_on_the_results": {"doubts": ["In cell 1, some or all of the glass's moves at the lowest site lead, without the guest, to a state 0.52 eV lower in r²SCAN. That energy counts from the lower glass, and the values that rest on it are unsure by as much.", "In cell 1, at the lowest site one of the host's N atoms has moved 3.1 Å, to another place. The search can miss lower sites of that sort, and the way to this one wasn't calculated.", "In cell 2, the guest at another site set off a fall of the glass's own, of 1.07 eV in r²SCAN on the searches' settings, so this cell isn't fully settled. Counted from that lower glass, the site was less deep. That glass's own saddles weren't calculated, so the activation energies are unsure by about as much as the fall."]}, "run_times": ["r²SCAN relaxation of the glass alone, in VASP, 3 runs (108 atoms): 594 to 3,598 s each on 16 vCPUs (Intel Xeon).", "a map of the guest's sites and hops on the learned potential PET-MAD-S 1.6, 3 runs (109 atoms): 5,302 to 6,337 s each on 32 vCPUs (AMD EPYC, Intel Xeon).", "r²SCAN single points, relaxations and vibrations at the guest's sites, in VASP, 5 runs (109 atoms): 680 to 2,739 s each on 32 vCPUs (AMD EPYC, Intel Xeon).", "final r²SCAN single point without spin, in VASP, 12 runs (108 to 109 atoms): 782 to 1,751 s each on 32 vCPUs (AMD EPYC, Intel Xeon).", "final r²SCAN single point with spin, in VASP, 3 runs (108 atoms): 2,377 to 2,648 s each on 32 vCPUs (AMD EPYC, Intel Xeon).", "r²SCAN single points with and without spin, in VASP, 9 runs (108 to 109 atoms): 406 to 754 s each on 16 vCPUs (AMD EPYC, Intel Xeon).", "final PBEsol single point without spin, in VASP, 12 runs (108 to 109 atoms): 405 to 648 s each on 32 vCPUs (AMD EPYC, Intel Xeon).", "final RPBE single point without spin, in VASP, 12 runs (108 to 109 atoms): 448 to 977 s each on 32 vCPUs (AMD EPYC, Intel Xeon).", "r²SCAN relaxation of the glass with its guest taken out, in VASP, 13 runs (108 atoms): 546 to 2,118 s each on 16 vCPUs (AMD EPYC, Intel Xeon).", "r²SCAN single points, saddles and vibrations along the guest's chains of hops, in VASP, 3 runs (109 atoms): 5,436 to 10,406 s each on 32 vCPUs (AMD EPYC, Intel Xeon).", "the guest in the host's atoms' places, on the learned potential PET-MAD-S 1.6, 3 runs (109 atoms): 967 to 2,028 s each on 32 vCPUs (AMD EPYC, Intel Xeon).", "r²SCAN single points of the guest's gas or crystal, in VASP (12 atoms): 258 s on 16 vCPUs (AMD EPYC).", "PBEsol single points of the guest's gas or crystal, in VASP (12 atoms): 180 s on 16 vCPUs (AMD EPYC).", "RPBE single points of the guest's gas or crystal, in VASP (12 atoms): 163 s on 16 vCPUs (AMD EPYC)."]}